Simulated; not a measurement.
{"formula": "Hf6Ga2B", "space_group": "P-62m", "property": "electric field gradients and quadrupole couplings", "method": {"name": "r²SCAN", "program": "dft", "known_error": "In our tests on 74 crystals, 83 quadrupole couplings of various elements lay typically 10% from the measured ones, and within 25% four times in five, though small ones can be far off."}, "notes": ["The gradients are for atoms at rest. Vzz is the tensor's principal value of largest size. A coupling is the size of eQVzz/h, for the isotope's tabulated quadrupole moment Q (Stone, IAEA, INDC(NDS)-0833, 2021). A site's number counts its element's sites in the structure's order.", "Spin–orbit coupling is left out, which can move the gradients at and beside Hf. In our tests it moved some heavy elements' by next to nothing, and Bi's in Bi₂Se₃ by over half."], "caution": "Some of these results are doubtful; see the notes after them.", "structure": {"cell": {"a": 7.474, "c": 3.449}, "sites": [["Hf", "3f", 0.2362, 0, 0], ["Hf", "3g", 0.5983, 0, 0.5], ["Ga", "2c", "1/3", "2/3", 0], ["B", "1b", 0, 0, 0.5]], "relaxed_in": "r²SCAN", "starting_structure": "a calculated one from the Open Quantum Materials Database"}, "values": {"sites": {"Hf1": {"Vzz_1e21_V_per_m2": 11.3, "asymmetry": 0.4, "isotope": "177Hf", "quadrupole_coupling_size_MHz": 918, "highest_NQR_line_MHz": 193}, "Hf2": {"Vzz_1e21_V_per_m2": -16.0, "asymmetry": 0.48, "isotope": "177Hf", "quadrupole_coupling_size_MHz": 1303, "highest_NQR_line_MHz": 272}, "Ga": {"Vzz_1e21_V_per_m2": 9.64, "asymmetry": 0.0, "Vzz_axis": "along c", "isotope": "69Ga", "quadrupole_coupling_size_MHz": 39.8, "highest_NQR_line_MHz": 19.9}, "B": {"Vzz_1e21_V_per_m2": -1.14, "asymmetry": 0.0, "isotope": "11B", "quadrupole_coupling_size_MHz": 1.12, "highest_NQR_line_MHz": 0.559}}}, "ground_state": {"method": "r²SCAN", "program": "dft", "energy_above_hull_meV_per_atom": 27, "magnetic_order": "none"}, "notes_on_the_results": {"notes": ["By Löwdin's projections, Ga's p orbital along the axis of Vzz holds 0.74 electrons, and the two across it 0.96 each on average. These counts move charge from anions to cations, so they compare only between sites with like neighbours, and to about 0.03 electron. They can explain a change of tens of percent in a gradient, but no smaller one.", "At Hf1, Hf2 and B, a coarser mesh of k-points may change the gradient by up to a quarter, or by 0.04 × 10²¹ V/m² where it is small."]}, "run_times": {"this_property": ["r²SCAN single point with electric field gradients (9 atoms, 2,904 k-points): 30 s on 16 vCPUs (Intel Xeon).", "r²SCAN single point with electric field gradients (9 atoms, 1,458 k-points): 1.8 min on 4 vCPUs (AMD EPYC).", "r²SCAN single point (9 atoms, 686 k-points): 77 s on 4 vCPUs (Intel Xeon).", "Together these used 20 vCPU-minutes."]}}